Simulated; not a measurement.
{"step": "Rh(acac)3* → Rh(acac)2* + acac*", "covered_by": "CO*, 9 in the cell, or 5.7 a nm²", "abbreviations": {"acac": "acetylacetonate, C5H7O2"}, "face": "Rh(111)", "about": "Part of a network of reactions for the thermal atomic layer deposition of Rh on itself. The slab was cut from the crystal at rev-vdW-DF2's lattice (a = 3.811 Å), and is 6.6 Å thick, with its lowest 50% of atoms held. In rev-vdW-DF2's tests of this slab with Cl, CO and an adatom, a finer k-mesh than the energies' moved an energy of adsorption by up to 0.01 eV (0.6%), a wider cell (where the site was the same) by 0.04 eV (2.1%), and more held layers by 0.06 eV (3.0%), where the percentages are of those energies' mean size. The clean slab has no moment in rev-vdW-DF2, but r²SCAN+rVV10 has a magnetic state that is 3 meV an atom lower, which isn't used.", "method": "Plane-wave PAW DFT in our DFT code. rev-vdW-DF2 made the structures and vibrations, from starts that learned potentials proposed, and r²SCAN+rVV10, optB88-vdW and RPBE are single points on those structures. optB88-vdW is close kin to rev-vdW-DF2, so their agreement shows little. RPBE has no dispersion, so it binds large fragments too weakly, to the slab and to each other. A star marks what is adsorbed. Energies are electronic, with no zero-point energy unless they say so. PET-MAD ran with D3 dispersion. The slab is Rh100, with its lowest 50 atoms held, in a cell of 1.57 nm² by 27.5 Å, with a dipole correction. Its k-mesh is 2×2 shifted for structures and 3×3 for energies, which are extrapolated from a Gaussian smearing of 0.2 eV. Each energy had a search for lower electronic states. rev-vdW-DF2's also tested for a magnet, and the other methods have spin only where it found one. In a bond or a structure the slab's atoms are marked (s) and the layer's (l), and z is from the slab's highest atom under the layer alone. Atoms count as bonded within 1.22 times the sum of their covalent radii plus 0.1 Å, and hollows of different stacking aren't told apart. Wavenumbers are with the slab held still, so by the reduced mass the stretch of a bond to one of its atoms is too low, by up to about half where that atom is much the lighter. The layer is held still too, so the stretch of a heavy atom's bond to one of its light atoms can be several times too low. The layer's copies are spectators, and whatever the equation names is added to them. Every structure has that same count, which stay whole on the slab but are arranged anew, and its energy is taken against the layer alone, as its own search arranged it, which needn't be the lowest way. What is added can squeeze the spectators into the rest of a small cell, which can cost more than on a wide face at this coverage. Only a metal atom that is added, bare or in a complex, may bond to spectators, and not if one of its ligands is their like. Any other bond to one counts as another species, and so as another step. Whether such a layer would form, or last at a process's temperature, isn't tested here. Each reactant and product is at its lowest found, in a cell of its own with the whole layer. But Rh(acac)3* was sought by landing the free molecule, so a lower form may lie behind a barrier. A path may pass through such a form, and the values still count from the given one.", "the_layer_alone_in_rev-vdW-DF2": {"copies_by_their_bonds": {"C to 3 Rh": 9}}, "search": "The learned potential PET-MAD began 32 scans, tried tops in 112 further arrangements of the spectators, and refined the lowest. DFT tried 2 of its lowest paths, and a lower one may exist. Moves between sites, of the spectators too, are taken to be faster than the step.", "known_errors": ["Against 15 barriers of small molecules on Ru, Rh, Ir and NiAl, derived from measurements (three are those of functionals that match molecular beams, one of them RPBE), the mean absolute error was 0.41 eV (46% of the mean size) in rev-vdW-DF2, 0.50 (55%) in r²SCAN+rVV10, 0.35 (39%) in optB88-vdW and 0.16 (18%) in RPBE. On average rev-vdW-DF2 put the 7 from the gas 0.56 eV (77%) too low, the 5 splittings on the surface 0.29 eV (31%) too low and the 3 recombinations 0.28 eV (22%) too high. In rev-vdW-DF2, 29 differences between them of over 0.2 eV (0.87 on average) were 58% off, and 86% had the right sign. So rev-vdW-DF2 missed our pass mark (0.2 eV and 25%, with differences under 50% off and 85% right in sign). RPBE met it. Trends between faces are barely tested. No measured case had a halogen, a precursor or a large ligand, or was on Mo or a silicide.", "In all 26 whole reactions that were checked against tabulated enthalpies (of metal halides, carbonyls and RuO₄), all four methods put the way from the gaseous precursor to the film too far uphill, by a mean 1.6 to 1.9 eV a molecule (47% to 57% of the mean size). Their spread doesn't show this error, and how it's shared among the steps is unknown.", "That check is of clean faces. Among spectators only two values were checked, water's binding among O on Ru and CO's barrier to burning among O on Rh (with 0.44 of a layer, against the measured 0.5), and the mean absolute error was 0.18 eV (20% of the mean size) in rev-vdW-DF2, 0.33 (37%) in r²SCAN+rVV10, 0.18 (21%) in optB88-vdW and 0.27 (30%) in RPBE. These are too few for a pass.", "A lower arrangement may exist. A fragment that is no step's reactant has seldom had such a start.", "Of 161 random states and tops on covered faces, a search twice as long from another seed found one lower by over 0.1 eV for 29 (18%), by 1.12 eV at most, and only a higher one for 25. It found one for 1 of the 2 that had none.", "In 14 random cases with no spin in the narrower cells, VASP's r²SCAN+rVV10 gave the saddles' heights over their two ends within 0.008 eV of this program's on average (1.0% of their mean size), and 0.04 eV at worst."], "outcome": "The top is a saddle that was converged on DFT's forces, with a negative curvature along its mode. DFT relaxations from its two sides gave the structures before and after it. Those could stop at 0.05 eV/Å, so either may be a shelf and no true minimum. It's the highest point of a path of several stages, not all of which DFT followed.", "top_above_the_reactants_eV": {"covered": {"rev-vdW-DF2": 1.42, "r²SCAN+rVV10": 1.48, "optB88-vdW": 1.37, "RPBE": 1.21, "range": "0.27 eV, 20% of their mean size (0.11 eV without RPBE)"}}, "top_above_the_free_molecule_eV": {"covered": {"rev-vdW-DF2": -1.04, "r²SCAN+rVV10": -1.98, "optB88-vdW": -1.33, "RPBE": 3.98, "range": "5.96 eV, 286% of their mean size (0.94 eV without RPBE)", "signs": "differ, but only by RPBE's"}}, "rates": {"about": "By transition-state theory, at kT/h over the highest in free energy of the top and the two sides, with no tunnelling, diffusion or count of equivalent paths. Where two fragments meet, a constant is per site, and is to be multiplied by both coverages. The adsorbate's atoms vibrate harmonically on a rigid slab, with imaginary modes and those under 50 cm⁻¹ raised to that, which understates the entropy of what is loosely bound. They leave out the layer's own vibrations and the entropy of its arrangements. The products apart have no energy here, so no rise to them is counted.", "°C": [200, 300, 400], "forward": {"rev-vdW-DF2_zero_point_change_to_the_top_eV": -0.03, "rev-vdW-DF2_prefactor_over_the_top_at_300_°C_per_s": "1.3e+13", "log10_rate_constant_per_s": {"rev-vdW-DF2": [-1.7, 0.9, 2.8], "r²SCAN+rVV10": [-2.4, 0.3, 2.3], "optB88-vdW": [-1.3, 1.3, 3.1], "RPBE": [0.4, 2.7, 4.3], "range": [2.8, 2.4, 2.0], "range_without_RPBE": [1.1, 1.0, 0.8]}}, "from_the_gas": {"about": "Of an ideal gas that is trapped at every collision, and then either leaves or takes this step, on 15 sites a nm². It assumes a free way to where the path begins, which may be a ready hole in the layer, so the real chance may be orders of magnitude lower.", "collisions_per_site_and_s_at_10_Pa": [4000.0, 3700.0, 3400.0], "log10_chance_per_collision_if_the_way_in_is_free": {"rev-vdW-DF2": [-0.1, -1.3, -2.6], "r²SCAN+rVV10": [0.0, 0.0, 0.0], "optB88-vdW": [0.0, 0.0, -0.5], "RPBE": [-52.7, -45.4, -40.2], "range": [52.7, 45.4, 40.2], "range_without_RPBE": [0.1, 1.3, 2.6]}}}, "in_rev-vdW-DF2": {"apart": {"Rh(acac)3*": "C to 1 Rh (×5); O to 1 Rh (×3)"}, "along_the_path": {"before": {"eV_against_the_top_on_the_structures_mesh": -0.69, "parting_Rh1–O43_Å": 2.08, "bonded": "C to 1 Rh (×5); O to 1 Rh (×2); O to 2 Rh; Rh to a spectator's O"}, "top": {"eV_against_the_top_on_the_structures_mesh": 0.0, "parting_Rh1–O43_Å": 2.3, "bonded": "C to 1 Rh (×5); O to 1 Rh (×2); O to 2 Rh"}, "after": {"eV_against_the_top_on_the_structures_mesh": -0.15, "parting_Rh1–O43_Å": 3.08, "bonded": "Rh to 1 Rh; C to 1 Rh (×5); O to 1 Rh; O to 2 Rh (×2); Rh to a spectator's O"}}, "at_the_top": {"bonds_to_the_slab_Å": {"C8–Rh(s)": [2.19], "C10–Rh(s)": [2.14], "O15–Rh(s)": [2.11], "C34–Rh(s)": [2.15], "O35–Rh(s)": [2.1, 2.25], "C36–Rh(s)": [2.21], "C38–Rh(s)": [2.52], "O43–Rh(s)": [2.18]}, "own_bonds_Å": {"C2–C6": 1.5, "Rh1–O7": 2.0, "C6–O7": 1.27, "C6–C8": 1.47, "C8–C10": 1.49, "C10–C11": 1.52, "Rh1–O15": 2.01, "C10–O15": 1.4, "C16–C20": 1.5, "Rh1–O21": 2.01, "C20–O21": 1.28, "C20–C22": 1.41, "C22–C24": 1.39, "C24–C25": 1.5, "Rh1–O29": 1.97, "C24–O29": 1.29, "C30–C34": 1.51, "C34–O35": 1.37, "C34–C36": 1.49, "C36–C38": 1.44, "C38–C39": 1.5, "Rh1–O43": 2.3, "C38–O43": 1.34}, "bader_charge_e": -0.14, "bader_charges_e": {"Rh1": 1.3, "C2": 0.03, "C6": 0.78, "O7": -1.0, "C8": -0.11, "C10": 0.43, "C11": 0.02, "O15": -0.97, "C16": 0.02, "C20": 0.75, "O21": -1.05, "C22": -0.03, "C24": 0.7, "C25": 0.03, "O29": -0.99, "C30": 0.01, "C34": 0.48, "O35": -0.96, "C36": -0.1, "C38": 0.61, "C39": 0.03, "O43": -1.07}, "work_function_eV": {"the_layer_alone": 6.86, "with_it": 4.69}, "wavenumbers_cm-1": "13 30 46 58 80 85 110 111 120 122 129 138 144 150 164 179 180 192 199 202 209 225 235 247 251 260 263 269 271 277 298 303 311 318 326 377 382 417 427 439 460 465 483 520 537 540 574 603 620 635 639 644 684 694 770 796 800 832 839 902 910 926 932 939 944 972 980 990 992 993 999 1001 1010 1013 1019 1076 1087 1157 1159 1167 1177 1197 1255 1260 1309 1328 1343 1344 1346 1348 1350 1377 1386 1395 1404 1406 1407 1411 1415 1417 1420 1423 1428 1432 1439 1445 1504 1535 2913 2926 2939 2946 2948 2952 2971 3007 3013 3013 3014 3024 3032 3032 3058 3060 3064 3077 3082 3086 3123", "to_the_nearest_spectators_Å": ["H31–O(l) 2.18", "H5–O(l) 2.28", "H12–O(l) 2.32"]}}, "notes": ["The clean face's top is no saddle.", "In RPBE the reactant lies above the free molecule at this structure, so barriers and rates from that state mean little there."], "doubts": ["The barrier to getting through the layer from the gas has no estimate here, and may be what limits this step.", "Some of these results are doubtful; see the notes after them."], "notes_on_the_results": {"doubts": ["On a rigid slab the saddle has no imaginary mode, so its lowest one is left out of the rates.", "The clean face's top has a moment, but r²SCAN+rVV10 would make the whole slab a magnet. So that method ran without spin, and its energy includes rev-vdW-DF2's change with spin, of -0.07 eV."]}, "run_times": ["a search for a fragment's layers with the learned potential PET-MAD (162 atoms): 3,281 s on 16 vCPUs (AMD EPYC).", "anneals by molecular dynamics, and relaxations with a learned potential, and not DFT (118 atoms): 119 s on one shared H100.", "relaxations with a learned potential, and not DFT (118 atoms): 2 s on one shared H100.", "rev-vdW-DF2 relaxation of a slab in our DFT code, 4 runs (118 atoms): 148 to 1,410 s each on 16 vCPUs (AMD EPYC, Intel Xeon).", "rev-vdW-DF2 single point on a slab in our DFT code, with a search for lower electronic states, 3 runs (118 atoms): 60 to 1,902 s each on 16 vCPUs (AMD EPYC, Intel Xeon).", "a search for a fragment's poses with the learned potential PET-MAD (143 atoms): 920 s on 16 vCPUs (AMD EPYC).", "a search for a step's saddles with the learned potential PET-MAD, 3 runs (143 to 161 atoms): 3,641 to 11,826 s each on 16 vCPUs (AMD EPYC, Intel Xeon).", "a search for a fragment's poses among spectators with the learned potential PET-MAD (161 atoms): 1,715 s on 16 vCPUs (Intel Xeon).", "rev-vdW-DF2 search for a saddle and its ends in our DFT code, with the learned potential PET-MAD choosing the steps (161 atoms): 15,718 s on 16 vCPUs (AMD EPYC).", "r²SCAN+rVV10 single point on a slab in our DFT code, with a search for lower electronic states, 2 runs (118 to 161 atoms): 494 to 1,145 s each on 16 vCPUs (AMD EPYC, Intel Xeon).", "optB88-vdW single point on a slab in our DFT code, with a search for lower electronic states, 2 runs (118 to 161 atoms): 214 to 565 s each on 16 vCPUs (AMD EPYC, Intel Xeon).", "RPBE single point on a slab in our DFT code, with a search for lower electronic states, 2 runs (118 to 161 atoms): 236 to 326 s each on 16 vCPUs (Intel Xeon).", "a run of our DFT code that needed more memory (161 atoms): 421 s on 16 vCPUs (AMD EPYC).", "rev-vdW-DF2 single point on a slab in our DFT code, with a search for lower electronic states (161 atoms): 1,274 s on 32 vCPUs (AMD EPYC).", "rev-vdW-DF2 force constants of an adsorbate by finite differences in our DFT code, 8 runs (161 atoms): 1,630 to 4,764 s each on 16 vCPUs (AMD EPYC, Intel Xeon)."]}